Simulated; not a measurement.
{"formula": "Y3In2Al4", "space_group": "C2/m", "property": "plasma frequency and Fermi velocity", "method": {"name": "r²SCAN", "program": "The DFT code and BoltzTraP2 26.3.1", "known_error": "In our tests on 28 metals, its plasma frequencies missed the measured ones by 13% in the median and were mostly too high, most of all in the magnets Fe and FeSn, at 1.7 and 2.6 times the measured."}, "notes": ["BoltzTraP2 interpolated the bands from 6171 irreducible k-points. The sums over the Fermi surface are at 300 K, without spin–orbit coupling. The plasma frequency is Drude's, unscreened. All electrons are taken to have one mean free path λ, which isn't calculated. Correlations that make electrons heavier are left out."], "structure": {"cell": {"a": 10.795, "b": 4.635, "c": 8.796, "beta": 114.27}, "sites": [["Y", "2a", 0, 0, 0], ["Y", "4i", 0.336, 0, 0.3309], ["In", "4i", 0.3825, 0, 0.7191], ["Al", "4i", 0.0489, 0, 0.3874], ["Al", "4i", 0.2669, 0, 0.9418]], "relaxed_in": "r²SCAN", "starting_structure": "a calculated one from the Alexandria database"}, "values": {"plasma_frequency_eV": 3.67, "rms_fermi_velocity_1e5_m_per_s": 5.57, "resistivity_times_mean_free_path_1e-16_ohm_m2": 22.4, "lowest_plasma_frequency_eV": 3.33, "highest_plasma_frequency_eV": 4.07, "resistivity_times_mean_free_path_along_best_axis_1e-16_ohm_m2": 19.1, "resistivity_times_mean_free_path_along_worst_axis_1e-16_ohm_m2": 25.2}, "ground_state": {"method": "r²SCAN", "program": "dft", "energy_above_hull_meV_per_atom": 50, "magnetic_order": "none"}, "notes_on_the_results": {"notes": ["The plasma frequency is 4.07 eV at 2° from [101], 3.56 at 15° from [10−1] and 3.33 along b, with a root mean square of 3.67. On their own k-mesh, these sums have 0.37 states per eV and atom at the Fermi level.", "The resistivity times λ is 19.1 × 10⁻¹⁶ Ω m² along [101], 23.9 at 12° from [10−1] and 25.2 along b, with a harmonic mean of 22.4."]}, "run_times": {"this_property": ["r²SCAN single point with band energies, 11 runs (9 atoms, 240 k-points): from 6 s (bands at 116 k-points) to 35 s (bands at 2,057 k-points) on 16 vCPUs, summing to 3.6 min.", "BoltzTraP2, band interpolation and Boltzmann transport, 4 runs (9 atoms): from 6 s (5 bands, 295 irreducible k-points) to 34 s (6 bands, 2,186 irreducible k-points) on 4 vCPUs (AMD EPYC), summing to 54 s.", "BoltzTraP2, band interpolation and Boltzmann transport (9 atoms, 6 bands, 6,171 irreducible k-points): 97 s on 32 vCPUs (AMD EPYC).", "Together these used 1.9 vCPU-hours."]}}